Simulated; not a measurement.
{"formula": "Zr2B3", "space_group": "Cmcm", "property": "orbital make-up of the electronic states", "method": {"name": "r²SCAN, with Löwdin's projections of the states", "program": "our DFT code", "known_error": "In our tests on 61 crystals, our DFT code and VASP agreed within 0.05 eV on a centre and 1 point on a share nine times in ten, but another choice of orbitals often changes a share by 10 to 60% of itself, and typically moves a centre by 0.1 eV, or by 0.3 for an early metal's d and 0.7 for a metal's p."}, "notes": ["Our DFT code projects the states on free atoms' orbitals, made orthogonal by Löwdin's method, and our own script averages over energy, so counts and shares are approximate.", "A shell's centre is the mean energy of the middle 80% of its filled states, over all its element's atoms, and its marks are the means around their 10% and 90% points. Its count includes its share of the bonds, so a formally empty shell has one too.", "Energies are from the Fermi level, and states are counted down to −17 eV. A shell may have gaps between its marks, so its centre is a mean and needn't be a level. Weight in a distant band can pull a mark far out, and the centre too.", "Densities of states are of both spins, and are converged to about 5%, except beside narrow peaks and in dips. Those at the Fermi level are averaged over about 0.1 eV, so beside a steep edge they take in its tail.", "The rest of the states lies in shells that aren't named, such as most elements' outer s, or in no orbital, as between the atoms. Most metals' empty p shells aren't projected on, so their neighbours' counts and shares take in part of that weight."], "values": {"filled_shells": {"Zr 4d": {"electrons_per_atom": 2.9, "centre_eV": -2.53, "lower_mark_eV": -7.4, "upper_mark_eV": -0.3}, "B 2p": {"electrons_per_atom": 2.5, "centre_eV": -3.87, "lower_mark_eV": -8.3, "upper_mark_eV": -1.6}}, "states_at_the_fermi_level_per_eV_per_atom": 0.34, "mean_states_per_eV_per_atom_in_ranges_from_the_fermi_level": {"−1.5 to 0 eV": 0.36, "−0.3 to 0 eV": 0.48, "0 to 0.3 eV": 0.27, "0 to 1.5 eV": 0.18}, "shares_at_the_fermi_level_percent": {"Zr 4d": 75, "B 2p": 18, "the rest": 7}, "states_at_the_fermi_level_per_eV_per_atom_of_its_element": {"Zr 4d": 0.64, "B 2p": 0.11}}, "structure": {"cell": {"a": 3.541, "b": 20.433, "c": 3.198}, "sites": [["Zr", "4c", 0, 0.0674, 0.25], ["Zr", "4c", 0, 0.7982, 0.25], ["B", "4c", 0, 0.3873, 0.25], ["B", "4c", 0, 0.4776, 0.25], ["B", "4c", 0, 0.6581, 0.25]], "relaxed_in": "r²SCAN", "starting_structure": "a calculated one, made by putting other elements into a structure from the Materials Project or the Crystallography Open Database and relaxing it with the learned potential PET-OMat"}, "ground_state": {"method": "r²SCAN", "program": "our DFT code", "energy_above_hull_meV_per_atom": 28, "magnetic_order": "none"}, "notes_on_the_results": {"notes": ["Within 1.5 eV of the Fermi level the density of states, per eV and atom and averaged over about 0.1 eV, is highest (0.59) at −0.30 eV. It stays above half of that from −0.53 to +0.13 eV. Within 1.5 eV of the Fermi level it is lowest (0.12) at +0.80 eV."]}, "run_times": {"this_property": ["Our DFT code, r²SCAN single point with density of states (10 atoms, 1,100 k-points, 7,581-point k-mesh for the density of states): 19 s on 16 vCPUs (AMD EPYC)."]}}